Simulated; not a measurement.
{"formula": "LuCo3B2", "space_group": "P6/mmm", "property": "sound speeds, the Debye temperature, and rough estimates of the thermal conductivity", "method": {"name": "Christoffel's equation for sound, starting from the crystal as relaxed in LAK", "program": "VASP 6.6.1", "run_in": "LAK", "by_quantity": ["Debye temperature, longitudinal speed of sound, transverse speed of sound: LAK, from the elastic constants"], "in_general": "The elastic constants, from strained cells in the ground state's own method, give the speeds and the Debye temperature. Cahill's model gives the conductivity of a glass, and Slack's formula a rough one for the crystal, with no scattering calculated and the anharmonicity guessed from Poisson's ratio. In our test on 51 measured crystals, with r²SCAN's elastic constants, Slack's was typically off by a factor of 2.6, either way. The ground state's own program gives the stresses. Our own scripts fit the elastic constants to them, and apply the published formulas."}, "structure": {"cell": {"a": 5.051, "c": 2.977}, "sites": [["Lu", "1a", 0, 0, 0], ["Co", "3g", 0.5, 0, 0.5], ["B", "2c", "1/3", "2/3", 0]], "relaxed_in": "LAK", "starting_structure": "a measured one from the Crystallography Open Database"}, "values": {"longitudinal_sound_speed_of_a_polycrystal_in_km/s": 6.19, "shear_sound_speed_of_a_polycrystal_in_km/s": 3.78, "Debye_mean_of_the_sound_speeds_in_km/s": 4.17, "highest_sound_speed_in_any_direction_in_km/s": 6.28, "lowest_sound_speed_in_any_direction_in_km/s": 3.52, "acoustic_impedance_of_a_polycrystal_in_MRayl": 58.3, "Debye_temperature_from_the_elastic_constants_in_K": 559, "least_lattice_thermal_conductivity_at_300_K_by_Cahill's_model_in_W/(m_K)": 1.28, "lattice_thermal_conductivity_at_300_K_by_Slack's_formula_in_W/(m_K)": null}, "notes_on_the_results": {"notes": ["Sound, from the elastic constants by VASP's LAK: in a polycrystal 6.19 km/s lengthwise and 3.78 in shear, from a bulk modulus of 181 GPa, a shear modulus of 135 GPa and a density of 9.43 g/cm³. Its acoustic impedance is 58.3 MRayl.", "The three waves' speeds in km/s are 6.19, 3.92 and 3.82 along a; 5.81, 3.92 and 3.92 along c. Over all directions they range from 3.52 to 6.28.", "Debye temperature: 559 K, from a mean speed of 4.17 km/s, which is over the single crystal's directions and weights the slowest waves most.", "Cahill's model gives 1.28 W/(m K) at 300 K for the conductivity that its lattice would have as a glass, which is roughly the least that it could have.", "In LAK it is a metal, whose electrons carry and scatter heat, so Slack's estimate is left out."]}, "run_times": {"this_calculation": ["The learned potential PET-OMat, finite-difference Hessian to precondition DFT's relaxation, 7 runs (12 atoms): 9 to 13 s each on 4 vCPUs, summing to 75 s.", "VASP, LAK relaxation in a fixed cell for the elastic constants, 7 runs (12 atoms, 1,596 k-points, spin-polarised): from 70 min (3 steps) to 3.3 h (7 steps) on 32 vCPUs, summing to 16 h.", "Together these used 521 vCPU-hours."]}}